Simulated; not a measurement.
{"formula": "InS", "space_group": "Pnnm", "property": "vacancy", "of": {"defect": "In vacancy", "charge": 0}, "method": {"name": "r²SCAN supercell, relaxed in a fixed cell", "program": "dft", "known_error": "In 25 pure metals the vacancy's energy was 0.3 eV from the measured one on average and up to 1.1 eV off, and five vacancies other than O's in compounds with a gap were 0.2 to 1.1 eV too low; no alloy or metallic compound was checked, and of magnetic compounds only two oxides, whose O vacancies were 0.3 and 0.9 eV too high."}, "notes": ["It is in a supercell of 64 atoms that repeats every 12.3 Å.", "In the compound the chemical potential of In is at most its element's, and wherever it is lower, the vacancy costs less by as much.", "Only the neutral defect was calculated, though in a crystal with a gap a charged one may cost less.", "The remaining notes are on the crystal's structure and ground state.", "The gap in r²SCAN is typically 20 to 30% too narrow, by our tests."], "caution": "The crystal's structure or ground state is in some doubt; see the notes after the results.", "structure": {"cell": {"a": 4.703, "b": 10.658, "c": 3.964}, "sites": [["In", "4g", 0.124, 0.1194, 0], ["S", "4g", 0.0417, 0.6552, 0]], "relaxed_in": "r²SCAN", "starting_structure": "a measured one from the Crystallography Open Database"}, "values": {"formation_energy_with_its_atom_put_in_its_element_eV": 3.92, "the_same_with_no_atom_moved_eV": 4.63, "element_as": "tetragonal In (space group I4/mmm)", "change_of_net_moment_muB": 1.0}, "ground_state": {"method": "r²SCAN", "program": "dft", "energy_above_hull_meV_per_atom": 0, "magnetic_order": "none"}, "notes_on_the_results": {"notes": ["Relaxing moves the nearest atoms: 3 S by between 0.15 Å inwards and 0.18 Å outwards; 1 In by 0.67 Å outwards.", "The crystal's gap in r²SCAN is 1.79 eV, and the vacancy leaves 1.0 empty states in it, about 0.3 eV above the valence band, and 2.0 empty states in it, about 1.5 eV above the valence band.", "A learned potential (PET-OMat) gave DFT its first guess. It also pushed the atoms around this vacancy to look for other minima, and the lowest that it reached in that way led DFT to the same energy as another starting structure. From the undistorted crystal, DFT reached the same energy. Two further starting structures for DFT had a new bond between two of the vacancy's anions. Those gave no clearly lower form.", "The remaining notes are on the crystal's structure and ground state.", "Its volume ends 7% larger than in the measured structure from which it began, which is beyond the usual error."]}, "run_times": {"this_property": ["The learned potential PET-OMat, relaxations of a supercell with a vacancy (63 atoms, 1 defect position): 40 s on 16 vCPUs (Intel Xeon).", "r²SCAN relaxation in a fixed cell, 11 runs (4 k-points): from 27 s (64 atoms, 5 steps) to 74 s (63 atoms, spin-polarised, 5 steps) on 16 vCPUs (AMD EPYC), summing to 9.2 min.", "r²SCAN single point, 12 runs (63 atoms, spin-polarised): from 24 s (4 k-points) to 86 s (16 k-points) on 16 vCPUs (AMD EPYC), summing to 7.1 min.", "r²SCAN single point, 2 runs (8 atoms): 6 s (32 k-points) and 10 s (128 k-points) on 4 vCPUs (AMD EPYC).", "Together these used 4.5 vCPU-hours.", "Its runs, timed or not, include those on the perfect crystal, but not any shared ones behind its element's energy."]}}